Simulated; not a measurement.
{"formula": "Zn2ZrF8", "space_group": "C2/m", "property": "lattice thermal conductivity", "of": {"temperature_K": 600}, "method": {"name": "the phonons' Boltzmann equation with three-phonon, four-phonon and isotope scattering, and wave-like tunnelling between branches, on forces from r²SCAN", "program": "The DFT code, phono3py 4.13 and FourPhonon 1.3, with our own scripts for the force constants", "known_error": "In our tests near 300 K, some in PBEsol, crystals that were too anharmonic for this method or had imaginary modes came out at 0.3 to 4 times the measured value."}, "notes": ["The crystal is taken as perfectly ordered, and any mixing of its elements on one kind of site, as in a solid solution, would usually lower the conductivity, and greatly if their masses differ widely.", "An element's sites are numbered in the order in which the structure lists them.", "Wavevectors q are in the reciprocal axes of the conventional cell.", "The remaining notes are on the crystal's structure and ground state.", "The gap of a halide in r²SCAN is typically 25 to 35% too narrow, by our tests."], "caution": "Some of these results are doubtful; see the notes after them.", "values": {"conductivity_W_per_m_K": null}, "structure": {"cell": {"a": 9.373, "b": 6.984, "c": 4.269, "beta": 93.48}, "sites": [["Zn", "4i", 0.3813, 0, 0.7248], ["Zr", "2a", 0, 0, 0], ["F", "4i", 0.1735, 0, 0.7431], ["F", "4i", 0.4041, 0, 0.2419], ["F", "8j", 0.1009, 0.2109, 0.2482]], "relaxed_in": "r²SCAN", "starting_structure": "a calculated one from the Alexandria database"}, "ground_state": {"method": "r²SCAN", "program": "dft", "energy_above_hull_meV_per_atom": 71, "magnetic_order": "none"}, "notes_on_the_results": {"notes": ["The conductivity isn't settled, since at 600 K the calculated widths of its phonons are on average 16.7% of their frequencies, counting none as over 100%, and we trust this perturbation theory only up to 8%. The fitted force constants give no imaginary phonon.", "The solution itself came to 1.46 W/(m K), as a mean over directions. That and the figures below may be far off, and count as no values. In our tests, crystals that were too anharmonic mostly came out at 0.4 to 0.9 times their measured conductivities, but CuI at 4 times. The force constants were fitted to the forces in 128 randomly displaced supercells, with Born charges found by perturbation theory with r²SCAN.", "By direction, the solution came to 1.37 W/(m K) along a, 1.72 along b and 1.31 along c, and its principal values are 1.17, 1.50 and 1.72. The lowest lies 38° from the normal to a and b.", "The heat capacity is 3.13 MJ/(m³ K). In displacements as large as classical thermal motion's, the cubic forces are 29% of the harmonic ones. The strongest bonds set that figure, which says little of a loosely held atom. Over all the modes, most of which carry little heat, the phonons' widths are on average 16.7% of their frequencies. Four-phonon collisions make 32% of the scattering of those that carry the heat.", "Half of the heat is carried by phonons below 52 cm⁻¹, and nine tenths below 244, in a spectrum that reaches 630 and whose widest gap runs from 397 to 455. Half is carried by free paths of over 3.4 nm, in modes that hold 0.94% of the heat capacity. Half is carried by phonons that are faster than 2.3 km/s, and half by those that live longer than 1.2 ps. These medians follow whichever modes still carry the heat, so more scattering can raise them.", "By frequency, in steps of 50 cm⁻¹ from zero, the shares of the heat are 46, 28, 7, 5, 4, 3, 1, 0, 0 and 1%, with 5% above 500. By branch, counted from the lowest at each wavevector, the first 6 carry 27, 27, 16, 3, 3 and 1%, and the other 27 together 22%.", "These are the 8 modes with the largest shares of the heat on this mesh of 770 wavevectors, each with its number of equivalent wavevectors, its frequency, speed and lifetime, and their joint share: branch 1 at q = (0, 0, 1/11), ×2, 14 cm⁻¹, 2.9 km/s, 16 ps, 2.6%; branch 2 at q = (0, 0, 1/11), ×2, 17 cm⁻¹, 2.4 km/s, 23 ps, 2.5%; branch 3 at q = (1/5, 0, 0), ×2, 38 cm⁻¹, 5.2 km/s, 4.3 ps, 2.3%; branch 3 at q = (1/5, 1/7, 0), ×4, 49 cm⁻¹, 5.0 km/s, 2.7 ps, 2.2%; branch 2 at q = (0, 1/7, 0), ×2, 16 cm⁻¹, 2.3 km/s, 21 ps, 2.2%; branch 1 at q = (0, 1/7, 1/11), ×4, 20 cm⁻¹, 2.7 km/s, 8.8 ps, 2.1%; branch 3 at q = (0, 1/7, 0), ×2, 43 cm⁻¹, 6.1 km/s, 3.0 ps, 2.1%; branch 2 at q = (1/5, 0, 0), ×2, 14 cm⁻¹, 2.0 km/s, 27 ps, 2.1%. The modes nearest Γ also stand for the longer waves that the mesh misses, so their shares, and those of the lowest frequencies, depend on the mesh. The four-phonon rates are sampled at random, so the lifetime and share of a mode that is scattered mostly that way can be far off.", "It would be 25% higher without four-phonon scattering, the same with one isotope of each element, and the same by relaxation times. Tunnelling between modes gives 50% of it, or 0.73 W/(m K), which is left out of the shares of the heat above. Our own correction for the longest sound waves, which phono3py's mesh samples poorly, gives 7% of the conductivity. In grains of 100 nm, whose walls scatter every phonon, it is 1.39 W/(m K), or 95% as much. That includes 0.73 W/(m K) of tunnelling, which was calculated again with the walls' scattering added to the modes' widths. Of the heat in those grains, tunnelling aside, half is carried below 57 cm⁻¹ and nine tenths below 259, and the lowest three branches carry 67%. With tunnelling, the conductivity within such a grain is 1.30 W/(m K) along a, 1.64 along b and 1.24 along c. Tunnelling isn't calculated again for the mean values without four-phonon scattering and with one isotope of each element, but is held at 0.73 W/(m K).", "By the fitted force constants, the lowest optical mode at Γ is 78 cm⁻¹, moving the atoms mostly along c, with 58% of its kinetic energy on Zn, 22% on Zr and 20% on F (14% on F3); and the lowest mode of the waves that double the cell, at the zone-boundary point q = (1, 0, 0), is 36 cm⁻¹, with 42% of its kinetic energy on Zr, 31% on Zn and 27% on F (15% on F3). Under 40 cm⁻¹ the fit can be off by tens of cm⁻¹, and can hide a weak instability. A mode can be low because its atoms are heavy, so these shares needn't show which atom is held most loosely.", "At 600 K its phonons are strongly damped. Heat then also shifts their frequencies, which is left out, and can change the value by a third or more.", "A separate calculation of its harmonic spectrum, by frozen waves, found no imaginary mode at its own wavevectors."]}, "run_times": {"this_property": ["Drawing of randomly displaced supercells: 1 s on 4 vCPUs (AMD EPYC).", "r²SCAN single point, 104 runs: from 8 s (33 atoms, 2×2×2 k-mesh) to 30 s (55 atoms, 6 k-points) on 4 vCPUs (Intel Xeon), summing to 31 min.", "r²SCAN single point, 28 runs: from 4 s to 15 s (both of those: 55 atoms, 2×2×2 k-mesh) on 16 vCPUs, summing to 4.8 min.", "r²SCAN DFPT permittivity and Born charges with their ground state (11 atoms, 72 k-points, further k-points of its own for the field's response): 5 s on 16 vCPUs (Intel Xeon).", "phono3py and FourPhonon, phonon Boltzmann transport with three-phonon scattering and randomly sampled four-phonon processes, after a fit of force constants to given forces (11 atoms, 770 three-phonon q-points): 4.8 min on 16 vCPUs (Intel Xeon).", "Together these used 4.7 vCPU-hours."]}}